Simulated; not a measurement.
{"formula": "PbTi3O7", "space_group": "P2_1/m", "property": "vacancy", "of": {"defect": "Pb vacancy", "charge": 0}, "method": {"name": "r²SCAN supercell, relaxed in a fixed cell", "program": "dft", "known_error": "In 25 pure metals the vacancy's energy was 0.3 eV from the measured one on average and up to 1.1 eV off, and five vacancies other than O's in compounds with a gap were 0.2 to 1.1 eV too low; no alloy or metallic compound was checked, and of magnetic compounds only two oxides, whose O vacancies were 0.3 and 0.9 eV too high."}, "notes": ["It is in a supercell of 88 atoms that repeats every 10.1 Å.", "In the compound the chemical potential of Pb is at most its element's, and wherever it is lower, the vacancy costs less by as much.", "Only the neutral defect was calculated, though in a crystal with a gap a charged one may cost less.", "The values leave out spin–orbit coupling.", "The remaining notes are on the crystal's structure and ground state.", "The gap in r²SCAN is typically 20 to 30% too narrow, by our tests."], "caution": "Some of these results are doubtful; see the notes after them.", "structure": {"cell": {"a": 6.608, "b": 3.805, "c": 10.756, "beta": 98.2}, "sites": [["Pb", "2e", 0.0043, 0.25, 0.1503], ["Ti", "2e", 0.2537, 0.25, 0.6553], ["Ti", "2e", 0.5516, 0.25, 0.8986], ["Ti", "2e", 0.6942, 0.25, 0.5653], ["O", "2e", 0.2505, 0.25, 0.8237], ["O", "2e", 0.3556, 0.25, 0.4788], ["O", "2e", 0.4739, 0.25, 0.0732], ["O", "2e", 0.566, 0.25, 0.7143], ["O", "2e", 0.7444, 0.25, 0.383], ["O", "2e", 0.8324, 0.25, 0.9443], ["O", "2e", 0.9552, 0.25, 0.6291]], "relaxed_in": "r²SCAN", "starting_structure": "a calculated one from the Materials Project"}, "values": {"formation_energy_with_its_atom_put_in_its_element_eV": 4.71, "element_as": "fcc Pb (space group Fm-3m)", "change_of_net_moment_muB": 0.0}, "ground_state": {"method": "r²SCAN", "program": "dft", "energy_above_hull_meV_per_atom": 0, "magnetic_order": "none"}, "notes_on_the_results": {"notes": ["With no atom moved, it would take 5.80 eV in a run without spin, and perhaps far less with spin. In the unrelaxed cell, electrons or holes crowd the bands, for which our own rough estimate has taken 0.15 eV off. Without such corrections, relaxing gains 1.24 eV.", "Relaxing moves the nearest atoms: 5 O by 0.05 to 0.39 Å outwards. The only distance that shortens by 0.4 Å or more, to under 3.6 Å, is O–O, from 3.60 to 3.09 Å.", "The crystal's gap in r²SCAN is 2.36 eV, and the vacancy leaves 2.0 empty states in it, about 0.4 eV above the valence band.", "Many real oxides, nitrides and halides trap a hole on one or two anions beside a cation's vacancy, and a functional without exact exchange tends to spread it. So such a vacancy's empty levels may lie much deeper in the gap, and nothing here shows that it is a shallow acceptor.", "A learned potential (PET-OMat) gave DFT its first guess, and found no other low minimum by pushing the atoms around this vacancy. From the undistorted crystal, DFT reached the same energy. Four further starting structures for DFT had a new bond between two of the vacancy's anions. Those gave no clearly lower form. Also relaxed: the same site from a starting structure with bonded anions, 1.30 eV higher (its largest move is O's 1.47 Å, its shortest new contact is O–O at 1.44 Å and its highest filled level lies about 0.5 eV above the valence band); the same site from a starting structure with bonded anions, 1.56 eV higher (its largest move is O's 1.73 Å and its shortest new contact is O–O at 1.44 Å)."]}, "run_times": {"this_property": ["The learned potential PET-OMat, relaxations of a supercell with a vacancy (87 atoms, 1 defect position): 63 s on 16 vCPUs (AMD EPYC).", "r²SCAN relaxation in a fixed cell, 7 runs (9 k-points): from 51 s (88 atoms, 6 steps) to 2.3 min (87 atoms, 14 steps) on 16 vCPUs (AMD EPYC), summing to 10 min.", "r²SCAN single point, 14 runs (87 atoms): from 25 s (9 k-points) to 1.8 min (9 k-points, spin-polarised) on 16 vCPUs (AMD EPYC), summing to 16 min.", "r²SCAN single point, 2 runs (22 atoms): 19 s (72 k-points) and 20 s (36 k-points) on 4 vCPUs (AMD EPYC).", "Together these used 7.3 vCPU-hours.", "Its runs, timed or not, include those on the perfect crystal, but not any shared ones behind its element's energy."]}}